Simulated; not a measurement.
{"formula": "Cu2AgAl", "space_group": "Pmmn", "property": "electric field gradients and quadrupole couplings", "method": {"name": "r²SCAN", "program": "dft", "known_error": "In our tests on 74 crystals, 83 quadrupole couplings of various elements lay typically 10% from the measured ones, and within 25% four times in five, though small ones can be far off."}, "caution": "Some of these results are doubtful; see the notes after them.", "structure": {"origin_choice": 2, "cell": {"a": 4.307, "b": 5.375, "c": 4.7}, "sites": [["Cu", "4e", 0.25, 0.0035, 0.1561], ["Ag", "2a", 0.25, 0.25, 0.6544], ["Al", "2b", 0.25, 0.75, 0.6912]], "relaxed_in": "r²SCAN", "starting_structure": "a calculated one from the Open Quantum Materials Database"}, "values": {"sites": null}, "ground_state": {"method": "r²SCAN", "program": "dft", "energy_above_hull_meV_per_atom": 96, "magnetic_order": "none"}, "notes_on_the_results": {"notes": ["The gradients are for atoms at rest. Vzz is the tensor's principal value of largest size, in 10²¹ V/m², and η its asymmetry. C_Q is the size of eQVzz/h, for ⁶³Cu, which has spin 3/2 and Q = −220 mb (Stone, IAEA, INDC(NDS)-0833, 2021). None is given as a value, since a gradient at Cu didn't settle.", "The gradient at Cu didn't settle, since its Vzz of about −0.26 changes by 0.07 on a coarser mesh of k-points.", "Vzz at other sites: Ag −3.68, Al +0.60 (with η = 0.86, so of unsure sign).", "At another element's site that isn't called unsure, a coarser mesh of k-points may change the gradient by up to a quarter, or by 0.04 × 10²¹ V/m² where it is small."]}, "run_times": {"this_property": ["r²SCAN single point with electric field gradients, 2 runs (8 atoms): 13 s (1,760 k-points) and 20 s (3,640 k-points) on 16 vCPUs (Intel Xeon)."]}}